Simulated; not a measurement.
{"formula": "Ag4Te2SeS5", "space_group": "Amm2", "property": "relaxed structure and formation energy", "method": {"name": "r²SCAN+rVV10", "program": "dft", "known_error": "On layered crystals in our tests, it missed measured formation enthalpies by 0.08 eV per atom and volumes by 1.9% on average. Its competing phases and elements may have used any of our builds. Put on one zero, their energies agreed within 0.13 meV per atom in nine of ten, but about one magnetic run in fifty ended in another state."}, "notes": ["The values with spin–orbit coupling rest on a further run, with no atom moved. All the others leave it out.", "The hull is built from a list of measured and predicted phases of these elements, in the same method. Most of those were relaxed by a learned potential and then loosely by DFT, which in a few left the potential's cell as it was.", "In our tests the cohesive energies of 22 transition metals missed by 0.4 eV per atom on average, and a compound carries its elements' errors in proportion.", "The states at the Fermi level are averaged over about 0.1 eV.", "A label such as Ag1 counts that element's sites, in the structure's order.", "Our list of phases has no other structure of this formula, so none was compared."], "caution": "Some of these results are doubtful; see the notes after them.", "values": {"formation_energy_eV_per_atom": 0.001, "energy_above_hull_meV_per_atom": 85, "cohesive_energy_eV_per_atom": 2.98, "band_gap_eV": 0.0, "states_at_fermi_level_per_eV_per_atom": 0.23, "unenhanced_sommerfeld_coefficient_mJ_per_K2_per_mol_of_atoms": 0.53, "density_g_per_cm3": 5.22, "volume_Å3_per_atom": 24.55, "magnetic_order": "none", "formation_energy_with_spin_orbit_eV_per_atom": 0.005, "band_gap_with_spin_orbit_eV": 0.0, "states_at_fermi_level_with_spin_orbit_per_eV_per_atom": 0.23, "dimensions_of_bonding": 2, "is_polar": true, "nearest_neighbours_Å": {"Te–S": 2.38, "Ag–S": 2.51, "Ag–Se": 2.53}, "neighbours": {"Ag1": "1 Se at 2.56 Å, 4 S (2 at 2.58, 1 at 2.60 and 1 at 2.97 Å) and 2 Ag at 3.22 Å", "Ag2": "2 S at 2.51 Å, 2 Se at 2.53 and 3.33 Å and 2 Ag at 3.22 Å [AgS₂Se₂, all to one side, with angles of 76, 97, 112 and 122°]", "Te": "3 S (2 at 2.38 and 1 at 2.72 Å, the nearest two 98° apart)", "Se": "6 Ag (2 at 2.53, 2 at 2.56 and 2 at 3.33 Å)", "S1": "4 Ag (2 at 2.60 and 2 at 2.97 Å) and 2 Te at 2.72 Å", "S2": "1 Te at 2.38 Å and 2 Ag at 2.51 and 2.58 Å"}, "lowest_mixture_of_other_formulas": [{"formula": "Ag2TeS3", "space_group": "Cc", "share_of_atoms": 0.833, "formation_energy_eV_per_atom": -0.085, "structure_is_from": "the Materials Project"}, {"formula": "AgSe2", "space_group": "Pa-3", "share_of_atoms": 0.083, "formation_energy_eV_per_atom": -0.088, "structure_is_by_analogy": true}, {"formula": "Ag2Se", "space_group": "P2_12_12_1", "share_of_atoms": 0.042, "formation_energy_eV_per_atom": -0.125, "structure_is_from": "the Materials Project"}, {"formula": "Te2Se", "space_group": "C2", "share_of_atoms": 0.042, "formation_energy_eV_per_atom": -0.019, "structure_is_from": "our own calculations"}], "energy_above_that_mixture_meV_per_atom": 85}, "structure": {"cell": {"a": 7.75, "b": 17.143, "c": 4.435}, "sites": [["Ag", "4c", 0.2828, 0, 0], ["Ag", "4d", 0, 0.1099, 0.3215], ["Te", "4e", 0.5, 0.1581, 0.3981], ["Se", "2a", 0, 0, 0.7021], ["S", "2b", 0.5, 0, 0.4476], ["S", "8f", 0.2687, 0.1499, 0.0469]], "relaxed_in": "r²SCAN+rVV10", "before_relaxation": {"source": "a calculated one from the Alexandria database", "space_group": "Amm2", "cell": {"a": 7.875, "b": 15.088, "c": 5.611}, "sites": [["Ag", "4c", 0.2568, 0, 0], ["Ag", "4d", 0, 0.1127, 0.3681], ["Te", "4e", 0.5, 0.1545, 0.4483], ["Se", "2a", 0, 0, 0.7107], ["S", "2b", 0.5, 0, 0.6329], ["S", "8f", 0.2748, 0.1559, 0.1643]]}}, "notes_on_the_results": {"notes": ["DFT reaches this structure both by itself and after a learned potential has taken the relaxation's first steps. No distortion of lower symmetry was looked for, except any that an order of spins or orbitals brings, so the crystal may be unstable against one.", "The crystal's relaxation moved far from the starting structure.", "Through its 1 Se and 4 S, Ag1 shares edges with 3 Ag and 2 Te, and corners with 7 Ag (Ag–Se/S–Ag 105 to 174°) and 2 Te. Through its 2 Se and 2 S, Ag2 shares edges with 3 Ag, and corners with 6 Ag (Ag–Se–Ag 97 to 166°) and 2 Te. Through its 3 S, Te shares edges with 2 Ag, and corners with 4 Ag and 1 Te (Te–S–Te 171°).", "The strongest bonds, judged by their lengths, form layers, and the shortest contact between those is Te–S at 3.81 Å.", "The formation energy is relative to fcc Ag, trigonal Te, trigonal Se and orthorhombic S₈.", "No lower state came from starting with parallel or opposed spins."]}, "run_times": {"relaxation_and_ground_state": ["The learned potential PET-MAD, first guess at the structure, which DFT may not use (12 atoms): 15 s on 4 vCPUs (AMD EPYC).", "r²SCAN+rVV10 single point, 4 runs (12 atoms): from 17 s to 30 s (both of those: 36 k-points, spin-polarised) on 4 vCPUs (AMD EPYC), summing to 94 s.", "r²SCAN+rVV10 single point, 8 runs (spin-polarised, light settings): from 10 s (12 atoms, 144 k-points) to 40 s (24 atoms, 72 k-points) on 16 vCPUs (AMD EPYC), summing to 3.5 min.", "r²SCAN+rVV10 relaxation, 6 runs (12 atoms): from 11 s (48 k-points, 5 steps) to 77 s (120 k-points, spin-polarised, 14 steps) on 16 vCPUs (AMD EPYC), summing to 3.7 min.", "r²SCAN+rVV10 single point with band energies (12 atoms, 160 k-points, bands at 152 k-points): 27 s on 16 vCPUs (AMD EPYC).", "r²SCAN+rVV10 single point with density of states (12 atoms, 80 k-points, 640-point k-mesh for the density of states): 23 s on 16 vCPUs (AMD EPYC).", "r²SCAN+rVV10+SOC single point with density of states (12 atoms, 80 k-points, 640-point k-mesh for the density of states): 59 s on 16 vCPUs (AMD EPYC).", "Together these used 2.5 vCPU-hours."]}}